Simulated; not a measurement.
{"formula": "Mo6Fe3RhN2", "space_group": "P2_1", "property": "Bader charges", "method": {"name": "r²SCAN, with Bader's analysis of the density", "program": "our DFT code", "known_error": "In our tests on over 100 crystals, our DFT code's and VASP's mean charges of an element differed by 0.01 e in the median, and by about 0.3 e at most, in perchlorates, where our DFT code's match a calculation with all the electrons."}, "notes": ["Sites are numbered by element in the order of the structure's list, and are given only where an element's atoms differ by 0.05 e or more.", "A Bader charge is not an oxidation state: in a salt it's usually smaller, and in an alloy it also counts how the atoms share the space.", "Our own script averages the atoms' charges, and gives any maximum of the density on a bond between two like atoms of a non-metal or metalloid to those atoms.", "Electrons between the atoms, as in an electride, count as an atom's unless the density has a maximum there.", "The remaining notes are on the crystal's structure and ground state.", "r²SCAN can give a metal moments that are too large, or that the real one lacks, and can choose the wrong order."], "values": {"mean_charges_e": {"Mo": 0.69, "Fe": -0.02, "Rh": -0.98, "N": -1.54}, "charges_of_unlike_sites_e": {"Mo1": 0.66, "Mo2": 0.72, "Mo3": 0.74, "Mo4": 0.63, "Mo5": 0.66, "Mo6": 0.71, "Fe1": 0.08, "Fe2": -0.11, "Fe3": -0.03}, "mean_basin_volumes_Å3": {"Mo": 13.7, "Fe": 12.1, "Rh": 16.7, "N": 8.5}}, "structure": {"cell": {"a": 6.734, "b": 6.724, "c": 6.723, "beta": 89.45}, "sites": [["Mo", "2a", 0.0487, 0, 0.4581], ["Mo", "2a", 0.1299, 0.6727, 0.1992], ["Mo", "2a", 0.2075, 0.4248, 0.8695], ["Mo", "2a", 0.2929, 0.3288, 0.3784], ["Mo", "2a", 0.3824, 0.0847, 0.7036], ["Mo", "2a", 0.4531, 0.7499, 0.9519], ["Fe", "2a", 0.0745, 0.8068, 0.8148], ["Fe", "2a", 0.3191, 0.6979, 0.566], ["Fe", "2a", 0.4337, 0.948, 0.3218], ["Rh", "2a", 0.1832, 0.0614, 0.0668], ["N", "2a", 0.1232, 0.2478, 0.6295], ["N", "2a", 0.374, 0.4973, 0.1221]], "relaxed_in": "r²SCAN", "starting_structure": "a calculated one from the Materials Project"}, "ground_state": {"method": "r²SCAN", "program": "our DFT code", "energy_above_hull_meV_per_atom": 42, "magnetic_order": "ferromagnetic"}, "run_times": {"this_property": ["Our DFT code, r²SCAN single point with Bader charges (24 atoms, 288 k-points, spin-polarised): 3.2 min on 16 vCPUs (AMD EPYC)."]}}